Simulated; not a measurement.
{"property": "capture of carriers at a defect's level", "host": "monoclinic HfO₂", "formula": "HfO2", "space_group": "P2_1/c", "defect": "La on a site of Hf next to a vacancy of O", "symbol": "La_Hf–v_O", "level": "(+1/0)", "lies_on": "site 2 of O's 2 kinds (3 Hf at a mean 2.08 Å in the crystal)", "series": ["Capture at the levels of La_Hf–v_O in monoclinic HfO₂", "Capture at the (+1/0) level of La_Hf in monoclinic HfO₂, alone and with a neighbouring defect", "Capture at the (+1/0) level of v_O in monoclinic HfO₂, alone and with a neighbouring defect"], "method": "Every value is calculated by DFT, and not measured, in our plane-wave PAW DFT code. Each is under its method's name: the screened hybrid HSE06; DD-r²SCAN, which is r²SCAN with a share of 1/ε∞ = 0.22 of unscreened exact exchange; the middle-range hybrid HISS; or plain r²SCAN, whose gap is too narrow. The cell has 144 sites, on r²SCAN's lattice, with one mean-value k-point and smooth cutoffs centred on 510 eV (HSE06 and HISS) and 540 eV (DD-r²SCAN and r²SCAN). Each charge's start came from a search of many sites, shapes and spins in r²SCAN and HSE06, on an earlier build. HSE06 relaxed those starts. To find two states that a downhill path joins, one charge's structure is then given the other charge and relaxed. Each method relaxed both states at those spins, and followed each along the line through the minima, with closed shells kept unpolarised. Lower electronic states were searched for at both minima's structures, and not at the other points. The points take a looser SCF tolerance than the default, which moved a test's energy by under 0.2 meV. Where the carrier leaves its orbital on the defect, the difference of the two curves is extended as a straight line. Levels have Kumagai and Oba's correction (Phys. Rev. B 89, 195205), and count from that method's own band edges. The ions beyond the cell are added, as a second vibration that a point charge displaces, to the relaxation energies, Huang–Rhys factors, light, barriers and cross-sections. Cross-sections follow Alkauskas, Yan and Van de Walle (Phys. Rev. B 90, 075202), on each method's anharmonic curves. All take HSE06's electron–phonon coupling with the bands within 26 meV of the edge, uncorrected for the cell's charge, and a point charge's Sommerfeld factor at HSE06's harmonic mean mass. That analysis is by our own code. There is no spin–orbit coupling, dispersion term, vibrational entropy or narrowing of the gap by vibrations.", "lab_check": {"result": "This kind missed most of the marks that were set before it was compared with measurements. Only its levels passed. The figures are HSE06's, mostly for Si, Ge and GaN, and no gate oxide or silicon nitride was checked.", "levels": "Passed in HSE06 and DD-r²SCAN, and missed in the other two. 55 of 57 were found, and missed by 0.13 eV on average (10% of the gap), and by up to 0.67. DD-r²SCAN's missed by 0.13, HISS's by 0.18 and r²SCAN's by 0.28. Differences within a host missed by 0.14 eV, which is 90% of their mean size, though those over 0.2 eV had the right sign in 93% of pairs. The only three in oxides (Ga₂O₃ and ZnO) were all about 0.4 eV too shallow (34 to 71% of their depth). HSE06's gaps of GaN and AlN are 8% too narrow, and the other hybrids' 5 to 16% too wide. Oxides' gaps may be further off.", "relaxation_energies": "Missed. 20 were too large by 0.17 eV on average (53% of the measured mean), as an offset and not a factor, and the other hybrids' were larger still. In GaN about 0.07 eV of that comes from how the measured ones are defined. Changes within a host were good to 28%, and those over 0.1 eV had the right sign in 96% of pairs. Ten phonon energies were 37% too low, largely as they leave out the ions beyond the cell.", "light": "Missed. All 16 energies were too low, by 0.45 eV on average (17%; DD-r²SCAN's missed by 12% and HISS's by 11%) and by up to 1.3 in ZnO, though changes over 0.2 eV within a host all had the right sign. Ten widths in GaN were within 11% on average, but their order was unreliable.", "cross_sections": "Missed badly. 30 of 44 got a value. The 16 that release under three times their relaxation energy were off by a median factor of 10, and by up to 10⁵. The other 14 were off by a median factor of about 6,000, and by up to 10¹⁰ or more, nearly all too low, as were all 7 at attractive centres.", "barriers": "Missed. The cross-sections' own had a value for only 11, which missed by 0.02 eV on average, or as much as their size. Of the 16 classical barriers on the curves, 8 were under 0.1 eV, and the rest were 0.12 to 2.3 eV. So a high barrier or a small cross-section here doesn't show that the real capture is slow."}, "known_error": "A random sample, of 69 levels of 25 defects, was repeated in HSE06 in a cell about twice as large, at one k-point. In gaps over 2 eV the levels moved by 0.3% of the gap on average, the relaxation energies by 1.5% of their mean and the barriers by 5% of theirs. In narrower gaps those were 1.3%, 7% and 27%, the last mostly in a few cases. Cross-sections typically moved under twofold, but at worst by over 10⁵ (in Ge). By the later, fuller set of those repeats, about one in nine distances between the minima, and one in seven Huang–Rhys factors, moved by 10% or more. Searching 26 crossings in all coordinates changed their barriers by about 20% of their mean, and lowered 5 by over 0.1 eV. In a small cell, VASP's HSE06 repeated 172 sums of the two relaxation energies to 0.3% of their mean in the wider gaps, and to 0.5% in the narrower. In one more it ended in another electronic state, and was 55% higher. A barrier that rests on an extended curve is rough. Searching 61 defects again, with three times the random moves, found a lower state at 7 of their 183 stable charges (4%).", "definitions": "Q is the mass-weighted distance along the straight line from the higher charge's minimum (x = 0) to the lower's (x = 1). A charge's relaxation energy is its energy at the other's structure above its own minimum. Its phonon energy is from the cell's curvature along Q about that minimum, and its Huang–Rhys factor counts the phonons in its relaxation. A barrier on the curves is the least classical energy at which the two states meet, with the carrier at its band's edge. Tunnelling or a crossing off the line can make a real activation energy far lower, and a repulsive centre's field adds to it. Marcus's is (released − λ)²/4λ, for the mean relaxation energy λ, where the two are within twofold. A capture is inverted if it releases more than the final charge's relaxation energy. Light's energies are vertical ones, between the level and that band's edge. They're given where they lie in the gap and both charges keep the carrier on the defect, and don't show that it glows. A width is at half height, for a Gaussian. It takes one vibration along the line for all those in the cell, and so is narrower than they would give wherever soft and stiff ones both take part. A cross-section is for direct capture by many phonons alone, into one final structure, and is the coefficient over √(3kT/m), with the density-of-states mass. It leaves out capture through excited or hydrogen-like states, other vibrations, Auger capture and light, so a real one can be far larger. The carrier is taken to be in its band, though many oxides trap holes by themselves. A host's atom between the sites, with an empty site beside it, has sometimes just swung aside by about 1 Å, with its bonds whole. A small v is a vacancy.", "notes_with_values_in_HSE06_unless_they_name_another_method": ["In this host HSE06 traps a hole with no defect, about 0.11 eV from its band's edge. So a defect binds one only by as much as its level is deeper than that."], "band_gap_eV": {"HSE06": 5.72, "DD-r²SCAN": 6.58, "HISS": 6.58, "r²SCAN": 4.59}, "level_above_valence_band_eV": {"HSE06": 3.96, "DD-r²SCAN": 4.37, "HISS": 4.57, "r²SCAN": 3.16}, "distance_between_the_minima_u½Å": {"HSE06": 3.38, "DD-r²SCAN": 3.39, "HISS": 3.41, "r²SCAN": 3.35}, "longest_move_of_an_atom_Å": {"HSE06": 0.32, "DD-r²SCAN": 0.33, "HISS": 0.33, "r²SCAN": 0.32}, "part_of_each_relaxation_energy_from_ions_beyond_the_cell_eV": 0.28, "states": [{"charge": 1, "net_spin_μB": 0, "structure_in_HSE06": "One La lies on a 7-fold site of Hf, with 7 O at 2.21 to 3.01 Å. A 3-fold site of O is empty, 1.84 Å from the La.", "relaxation_energy_eV": {"HSE06": 1.22, "DD-r²SCAN": 1.27, "HISS": 1.31, "r²SCAN": 1.15}, "phonon_energy_meV": {"HSE06": 26, "DD-r²SCAN": 26, "HISS": 27, "r²SCAN": 25}, "Huang_Rhys_factor": {"HSE06": 40.0, "DD-r²SCAN": 41.0, "HISS": 42.0, "r²SCAN": 38.0}}, {"charge": 0, "net_spin_μB": 1, "structure_in_HSE06": "One La lies on a 7-fold site of Hf, with 7 O at 2.23 to 3.13 Å. A 3-fold site of O is empty, 1.80 Å from the La.", "relaxation_energy_eV": {"HSE06": 1.27, "DD-r²SCAN": 1.32, "HISS": 1.37, "r²SCAN": 1.18}, "phonon_energy_meV": {"HSE06": 29, "DD-r²SCAN": 29, "HISS": 30, "r²SCAN": 28}, "Huang_Rhys_factor": {"HSE06": 38.0, "DD-r²SCAN": 39.0, "HISS": 40.0, "r²SCAN": 36.0}}], "electron_capture": {"reaction": "La_Hf–v_O(+1) + e⁻ → La_Hf–v_O(0)", "centre": "attractive", "energy_released_eV": {"HSE06": 1.76, "DD-r²SCAN": 2.21, "HISS": 2.01, "r²SCAN": 1.42}, "barrier_rests_on_an_extended_curve_in": "HSE06 and r²SCAN", "barrier_on_the_curves_eV": {"HSE06": 0.05, "HISS": 0.09, "r²SCAN": 0.01}, "Marcus's_barrier_eV": {"HSE06": 0.05, "DD-r²SCAN": 0.16, "HISS": 0.08, "r²SCAN": 0.01}, "emitted_light_eV": {"HSE06": 0.49, "DD-r²SCAN": 0.89, "HISS": 0.64, "r²SCAN": 0.24}, "its_width_at_0_K_eV": {"DD-r²SCAN": 0.52}, "absorbed_light_that_frees_the_carrier_eV": {"HSE06": 2.98, "DD-r²SCAN": 3.48, "HISS": 3.32, "r²SCAN": 2.57}, "doubts_on_the_cross_section": "A value over 2.7e-14 cm² passes what s-wave scattering allows at 300 K, so it only shows that the capture is very fast.", "direct_multiphonon_cross_section_at_300_K_cm²": {"HSE06": 2e-14, "DD-r²SCAN": 9.3e-16, "HISS": 8.5e-15, "r²SCAN": 5.7e-14}, "its_range_among_the_hybrids_in_decades": 1.3, "in_HSE06": {"coupling_eV_per_u½Å": 0.016, "coupling_taken_at": "La_Hf–v_O(0)", "Sommerfeld_factor_at_300_K": 10.0, "coefficient_at_300_K_cm³_per_s": 1.9e-07, "cross_section_cm²": {"150 K": 2.6e-14, "450 K": 1.7e-14}, "its_activation_energy_near_300_K_eV": -0.01}}, "hole_capture": {"reaction": "La_Hf–v_O(0) + h⁺ → La_Hf–v_O(+1)", "centre": "neutral", "energy_released_eV": {"HSE06": 3.96, "DD-r²SCAN": 4.37, "HISS": 4.57, "r²SCAN": 3.16}, "barrier_on_the_curves_eV": {"DD-r²SCAN": "over 2.5", "HISS": "over 2.5"}, "Marcus's_barrier_eV": {"HSE06": 1.48, "DD-r²SCAN": 1.83, "HISS": 1.95, "r²SCAN": 0.85}, "emitted_light_eV": {"HSE06": 2.74, "DD-r²SCAN": 3.1, "HISS": 3.26, "r²SCAN": 2.01}, "its_width_at_0_K_eV": {"HSE06": 0.51, "DD-r²SCAN": 0.52, "HISS": 0.53, "r²SCAN": 0.5}, "absorbed_light_that_frees_the_carrier_eV": {"HSE06": 5.23, "DD-r²SCAN": 5.69, "HISS": 5.94, "r²SCAN": 4.35}, "doubts_on_the_cross_section": "In HSE06 the capture releases over three times its relaxation energy, where one vibration gives far too little, and other routes usually take over.", "direct_multiphonon_cross_section_at_300_K_cm²": {"HSE06": "under 1e-24", "DD-r²SCAN": "under 1e-24", "HISS": "under 1e-24", "r²SCAN": 1.1e-24}, "in_HSE06": {"coupling_eV_per_u½Å": 0.0095, "coupling_taken_at": "La_Hf–v_O(+1)", "Sommerfeld_factor_at_300_K": 1.0}}, "agreement_between_methods": {"the_level_lies": {"in the gap's upper half": "HSE06, DD-r²SCAN, HISS and r²SCAN"}, "the_lower_barrier_on_the_curves_is": {"the electron's": "HSE06, DD-r²SCAN, HISS and r²SCAN"}, "the_electron's_capture_is": {"inverted": "HSE06, DD-r²SCAN, HISS and r²SCAN"}, "the_hole's_capture_is": {"inverted": "HSE06, DD-r²SCAN, HISS and r²SCAN"}, "range_of_λ_among_the_hybrids_as_percent_of_its_mean": 7}, "atoms_in_HSE06": {"orbital_that_takes_the_carrier": "By Löwdin's projections at x = 0.5 and one k-point, which can make like atoms differ, it has 29% on La1 (mostly d), 25% on Hf2 (mostly d) and 21% on Hf1 (mostly d), and 3% on the half of the atoms that is furthest from the defect.", "bonds_and_near_distances_that_change_most_Å_from_+1_to_0": ["Hf2–Hf1 3.828 → 3.560", "Hf4–O1 2.431 → 2.192", "La1–Hf1 3.883 → 3.738", "O4–La1 3.013 → 3.125", "O11–Hf1 2.020 → 2.127", "Hf2–La1 3.426 → 3.337", "Hf2–O12 2.010 → 2.071", "O7–La1 2.425 → 2.482", "Hf3–O1 2.342 → 2.287"], "shortest_distances_between_a_vacancy's_neighbours_Å": ["Hf–La 3.43 → 3.34 (3.31 in the perfect crystal)", "Hf–Hf 3.83 → 3.56 (3.41 in the perfect crystal)", "La–Hf 3.88 → 3.74 (3.91 in the perfect crystal)"], "columns": "atom | place at x = 0, in Å from the defect's middle | move to x = 1, in Å | moments at x = 0 and 1, in μB | Bader charges likewise", "nearest_atoms": ["La1 | 0.78 0.46 0.18 | -0.02 -0.02 -0.01 | 0.00 0.23 | 2.18 2.04", "O1 | -2.71 -0.88 -0.96 | -0.29 -0.06 -0.12 | 0.00 0.05 | -1.43 -1.45", "O2 | -0.29 2.27 0.86 | 0.01 0.02 0.00 | 0.00 0.00 | -1.35 -1.35", "Hf1 | -2.07 -2.15 0.62 | 0.04 0.11 -0.10 | 0.00 0.25 | 2.73 2.54", "O3 | 1.77 -0.99 1.63 | 0.00 0.00 0.01 | 0.00 0.00 | -1.39 -1.39", "O4 | -1.03 -1.03 2.08 | -0.03 -0.08 0.11 | 0.00 0.02 | -1.40 -1.40", "O5 | 0.10 1.26 -1.93 | 0.01 0.00 -0.02 | 0.00 0.01 | -1.35 -1.36", "Hf2 | -1.59 0.29 -2.29 | 0.00 -0.07 0.09 | 0.00 0.26 | 2.71 2.46", "O6 | 2.13 -1.04 -1.14 | 0.01 -0.01 -0.01 | 0.00 0.00 | -1.40 -1.40", "O7 | 2.09 1.69 1.80 | 0.01 0.01 0.02 | 0.00 0.01 | -1.39 -1.40", "O8 | 2.53 1.75 -0.94 | 0.02 0.00 -0.01 | 0.00 0.00 | -1.40 -1.40", "O9 | -0.20 -2.92 0.70 | 0.01 -0.02 0.02 | 0.00 0.01 | -1.38 -1.38", "O10 | -0.36 -1.31 -2.69 | -0.01 -0.03 -0.04 | 0.00 0.02 | -1.38 -1.38", "Hf3 | -4.14 0.64 0.11 | -0.03 0.00 -0.01 | 0.00 0.01 | 2.77 2.77", "Hf4 | -3.73 -2.44 -2.53 | -0.01 0.01 0.00 | 0.00 0.01 | 2.77 2.77", "O11 | -3.03 -3.52 1.75 | 0.03 0.03 -0.03 | 0.00 0.01 | -1.39 -1.40", "O12 | -2.21 1.70 -3.59 | 0.01 -0.02 0.05 | 0.00 0.01 | -1.39 -1.40"]}, "curves_in_HSE06": {"columns": "x | Q in u½Å | the cell's energy in eV above its own minimum, of La_Hf–v_O(+1) | of La_Hf–v_O(0). Brackets mark a point that the curve leaves out, as one charge's electrons are changing their state there or before it, and a dash one that wasn't obtained.", "points": ["-1.66 | -5.59 | 2.608 | –", "-1.22 | -4.13 | 1.406 | –", "-0.81 | -2.72 | 0.603 | (2.322)", "-0.39 | -1.31 | 0.140 | (1.738)", "0.00 | 0.00 | 0.000 | 0.986", "0.25 | 0.84 | 0.058 | 0.575", "0.50 | 1.69 | 0.232 | 0.263", "0.75 | 2.53 | 0.525 | 0.068", "1.00 | 3.38 | 0.940 | 0.000", "1.36 | 4.60 | 1.766 | 0.150", "1.72 | 5.80 | 2.850 | 0.611", "2.08 | 7.01 | 4.219 | 1.410", "2.44 | 8.25 | 5.933 | 2.609"]}, "host_crystal": {"primitive_cell_Å": ["5.1136 0.0000 -0.0068", "0.0000 5.1816 0.0000", "-0.8647 0.0000 5.2237"], "supercell_matrix": [[-1, 2, -1], [1, 2, 1], [2, -1, -1]], "nearest_image_Å": 12.4, "means_over_directions_in_r²SCAN": {"optical_permittivity": 4.55, "static_permittivity": 17.6, "mean_longitudinal_optical_phonon_meV": 83}, "masses_of_one_band_and_valley_in_HSE06": {"electron": {"density_of_states": 1.6, "harmonic_mean": 1.3}, "hole": {"density_of_states": 3.1, "harmonic_mean": 2.7}}}, "run_times": ["HSE06 relaxation and search for lower electronic states in our DFT code, 3 runs (143 atoms): 29 to 35 s each on one H100.", "HSE06 in our DFT code: both charges' relaxations, the points of both curves, and the searches for lower electronic states (143 atoms): 214 s on one H100.", "HSE06 relaxation of the perfect supercell, and band edges in the primitive cell, in our DFT code (144 atoms): 19 s on one H200.", "HSE06 electron–phonon couplings with the band edges in our DFT code (143 atoms): 162 s on one H100.", "DD-r²SCAN in our DFT code: both charges' relaxations, the points of both curves, and the searches for lower electronic states (143 atoms): 269 s on one H100.", "DD-r²SCAN relaxation of the perfect supercell, and band edges in the primitive cell, in our DFT code (144 atoms): 17 s on one H200.", "HISS in our DFT code: both charges' relaxations, the points of both curves, and the searches for lower electronic states (143 atoms): 259 s on one H100.", "HISS relaxation of the perfect supercell, and band edges in the primitive cell, in our DFT code (144 atoms): 49 s on one H200.", "r²SCAN in our DFT code: both charges' relaxations, the points of both curves, and the searches for lower electronic states (143 atoms): 845 s on 32 vCPUs (AMD EPYC).", "r²SCAN relaxation of the perfect supercell, and band edges in the primitive cell, in our DFT code (144 atoms): 20 s on 32 vCPUs (AMD EPYC)."]}